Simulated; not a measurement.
{"formula": "CePr3Pm2N6", "space_group": "C2/m", "property": "optical response and colour of a metal", "method": {"name": "r²SCAN", "program": "our DFT code", "known_error": "In our tests on 21 metals, its reflectance near 633 nm missed the measured one by 4 percentage points in the median, but by 19 to 28 in copper, TiN and AuAl₂, and in an earlier test by 38 in VN."}, "notes": ["The spectrum is that of independent particles, without local fields or spin–orbit coupling. The free electrons' damping isn't calculated, but taken as 0.1 eV. The transitions between bands are smeared by 0.1 eV, and their lifetimes, which would smooth peaks and dips, are left out.", "A reflectance is a flat surface's at normal incidence, and the colour is that of its mirror reflection in daylight. They and ε are means over polarisations. The film is free-standing and has that mean ε, and the sunlight is AM1.5G. The sphere is far smaller than the wavelength, and a value for a range is a mean over photon energy.", "The lowest plasmon is taken as the first energy at which ε₁ rises through zero with an ε₂ under 2, or under 5 if that zero is sharp. The strongest peak of energy loss can lie far higher. Over 8 eV ε₁ often grazes zero, so the plasmon can be many eV wide, and another zero could have counted. Its energy hasn't been tested against measurement.", "The remaining notes are on the crystal's structure and ground state.", "Pr and Pm are calculated as trivalent, with their 4f electrons held in the core, so those moments and levels are left out. Their PAW files are pslibrary's, regenerated with an added f projector that was set by agreement with VASP.", "r²SCAN leaves the 4f electron of trivalent Ce at the Fermi level, which can make an insulator a metal. A partly filled 4f shell has several states in r²SCAN, and a calculation can end in one that is up to 0.1 eV per atom above the lowest."], "values": {"unscreened_plasma_energy_of_free_electrons_eV": 2.86, "least_unscreened_plasma_energy_over_polarisations_eV": 2.77, "polarisation_of_plasmon_and_onset": "none, as they are those of the mean ε", "lowest_plasmon_eV": 12.34, "interband_onset_eV": null, "reflectance_percent": {"450 nm": 28, "550 nm": 27, "633 nm": 25, "650 nm": 25}, "permittivity_at_633_nm": {"ε1": 6.6, "ε2": 4.6}, "interband_ε2": {"0.5 eV": 4.1, "0.75 eV": 5.3, "1 eV": 11, "1.25 eV": 5.5, "1.5 eV": 1.8, "2 eV": 4.5, "3 eV": 6.0, "5 eV": 3.3}, "colour_CIELAB": {"L*": 59, "a*": -3, "b*": -2, "C*": 4}, "sunlight_absorbed_by_an_opaque_piece_percent": 69, "daylight_through_a_10_nm_film_percent": 56, "width_of_hyperbolic_range_eV": 0.0, "absorption_of_a_small_sphere_in_water_um2_per_um3": {"400 to 700 nm": 12, "700 to 1350 nm": 11}, "mean_interband_ε2_from_800_to_2500_nm": 5.8}, "structure": {"cell": {"a": 6.289, "b": 10.892, "c": 6.299, "beta": 109.43}, "sites": [["Ce", "2a", 0, 0, 0], ["Pr", "2d", 0, 0.5, 0.5], ["Pr", "4h", 0, 0.1665, 0.5], ["Pm", "4g", 0, 0.3334, 0], ["N", "4i", 0.2435, 0, 0.7607], ["N", "8j", 0.2411, 0.1615, 0.239]], "relaxed_in": "r²SCAN", "starting_structure": "a calculated one from the Alexandria database"}, "ground_state": {"method": "r²SCAN", "program": "our DFT code", "energy_above_hull_meV_per_atom": 0, "magnetic_order_without_the_4f_moments_of_Pr_and_Pm": "none"}, "notes_on_the_results": {"notes": ["The free electrons' plasma energy is 2.86 eV (3.0 perpendicular to the bc plane, 2.8 along b and 2.8 along c). The mean ε₁ first rises through zero at 0.82 eV, but with an ε₂ of 7.5 that is too damped to count as a plasmon. The lowest zero that is sharp, or has little loss, is the plasmon at 12.34 eV.", "Up to 8 eV, the mean ε₂ of the transitions between bands has local peaks of 12 at 1.0 eV and 6.5 at 2.6 eV. It is already over 1 at 0.3 eV, the lowest energy that is looked at, so no onset is given. A clear window, in which it stays under 1 just above the plasmon, is looked for only where the plasmon lies under 5 eV.", "Between 0.5 and 5 eV, a small sphere of it in water absorbs with its most prominent peak at 1.31 eV, where its cross-section for each volume is 24 μm² per μm³ and ε is −1.3 + 4.7i for the polarisation that absorbs most. The sphere's plasmon needs ε₁ near −3.5 and a small ε₂.", "From 0.78 eV to 0.84 eV, ε₁ is negative for one polarisation and positive for another. But to count as hyperbolic it has to be larger in size than ε₂ in both, and no such range is 0.05 eV wide. Within that stretch it comes nearest at 0.81 eV, where ε is −1.0 + 8.2i along b and 1.1 + 6.6i nearly perpendicular to the ab plane.", "Correlation, which makes the electrons of a narrow f band heavier, is left out, so the real plasma energies are probably lower. The 4f electrons of Pr and Pm are held in the core, so every transition from or to them is missing. r²SCAN misplaces the f levels of Ce, so the transitions from or to them are unreliable.", "The remaining notes are on the crystal's structure and ground state.", "The ground state's Fermi level lies about 0.9 eV above a gap of about 0.3 eV, with 1 electron between them for every 12 atoms."]}, "run_times": {"this_property": ["Our DFT code, r²SCAN single point with independent-particle optics (12 atoms, 288 k-points, 98 empty bands, k·p interpolation between the k-points): 19 min on 16 vCPUs (Intel Xeon)."]}}